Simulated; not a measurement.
{"formula": "Ba6Lu2W3O18", "space_group": "R-3m", "property": "band gap under pressure", "method": {"name": "r²SCAN, from cells of slightly less and more volume with the shape and atoms relaxed, at 0 K", "program": "dft", "known_error": "In our tests of r²SCAN on nine mostly stiff crystals without moments, the gap's dE/d ln V was on average 1.0 eV from the measured one and its dE/dP 7 meV per GPa, though a soft crystal's error per GPa can be many times that."}, "notes": ["The slopes leave out spin–orbit coupling, which can change them.", "The remaining notes are on the crystal's structure and ground state.", "In a wide-gap oxide of Ti, V, Nb, Ta, Mo or W, the gap in r²SCAN is typically 0 to 15% below the measured edge of absorption, by our tests.", "With spin–orbit coupling a gap in r²SCAN is usually too narrow, so it needn't be nearer the real one than the gap without."], "values": {"gap_slope_with_pressure_meV_per_GPa": -8.9, "gap_slope_with_log_volume_eV": 1.09, "least_direct_gap_slope_with_log_volume_eV": 1.15, "hydrostatic_bulk_modulus_GPa": 122}, "structure": {"cell": {"a": 5.856, "c": 42.671}, "sites": [["Ba", "6c", 0, 0, 0.0876], ["Ba", "6c", 0, 0, 0.1875], ["Ba", "6c", 0, 0, 0.3636], ["Lu", "6c", 0, 0, 0.2753], ["W", "3a", 0, 0, 0], ["W", "6c", 0, 0, 0.4486], ["O", "18h", 0.155, 0.845, 0.418], ["O", "18h", 0.1559, 0.8441, 0.9742], ["O", "18h", 0.1582, 0.8418, 0.5304]], "relaxed_in": "r²SCAN", "starting_structure": "a calculated one from the Materials Project"}, "ground_state": {"method": "r²SCAN", "program": "dft", "energy_above_hull_meV_per_atom": 0, "band_gap_eV": 3.08, "band_gap_with_spin_orbit_eV": 2.95, "magnetic_order": "none"}, "notes_on_the_results": {"notes": ["With 2% less and more volume (steps of 0.02 in ln V), and the shape and atoms relaxed, the pressure changes by +2.57 and −2.32 GPa, which is a bulk modulus of 122 GPa. Each 1% of volume changes a by 0.29% and c by 0.41%.", "The r²SCAN gap changes by −22 meV when squeezed and by +22 meV when stretched, so dE/d ln V is 1.09 eV and dE/dP is −8.9 meV per GPa.", "The least direct gap changes by −23 meV when squeezed and by +23 meV when stretched, so its dE/d ln V is 1.15 eV and its dE/dP is −9.4 meV per GPa."]}, "run_times": {"this_property": ["r²SCAN relaxation in a fixed cell, 5 runs (29 atoms, 100 k-points): from 11 s (1 step) to 30 s (7 steps) on 16 vCPUs (AMD EPYC), summing to 1.8 min.", "r²SCAN single point with band energies, 3 runs (29 atoms, bands at 16 k-points): from 11 s (32 k-points) to 11 s (25 k-points) on 16 vCPUs (AMD EPYC), summing to 33 s.", "Together these used 38 vCPU-minutes."]}}